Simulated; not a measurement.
{"formula": "Ti2FeIn", "space_group": "P4/mmm", "property": "optical response and colour of a metal", "method": {"name": "r²SCAN", "program": "dft", "known_error": "In our tests on 21 metals, its reflectance near 633 nm missed the measured one by 4 percentage points in the median, but by 19 to 28 in copper, TiN and AuAl₂, and in an earlier test by 38 in VN."}, "notes": ["The spectrum is that of independent particles, without local fields or spin–orbit coupling. The free electrons' damping isn't calculated, but taken as 0.1 eV. The transitions between bands are smeared by 0.1 eV, and their lifetimes, which would smooth peaks and dips, are left out.", "A reflectance is a flat surface's at normal incidence, and the colour is that of its mirror reflection in daylight. They and ε are means over polarisations. The film is free-standing and has that mean ε, and the sunlight is AM1.5G. The sphere is far smaller than the wavelength, and a value for a range is a mean over photon energy.", "These are the figures of the magnetic order that is given, and can change much with that order. The plasma energy and colour can be far off if the moments are false.", "The lowest plasmon is taken as the first energy at which ε₁ rises through zero with an ε₂ under 2, or under 5 if that zero is sharp. The strongest peak of energy loss can lie far higher. Over 8 eV ε₁ often grazes zero, so the plasmon can be many eV wide, and another zero could have counted. Its energy hasn't been tested against measurement.", "The remaining notes are on the crystal's structure and ground state.", "r²SCAN puts the magnetic metals Cr, Fe and Co too low in energy beside many of their compounds, so one that has been made can seem unstable, most of all where that element is among its competing phases.", "r²SCAN can give a metal moments that are too large, or that the real one lacks, and can choose the wrong order."], "caution": "The crystal's structure or ground state is in some doubt; see the notes after the results.", "values": {"unscreened_plasma_energy_of_free_electrons_eV": 3.08, "least_unscreened_plasma_energy_over_polarisations_eV": 2.25, "polarisation_of_plasmon_and_onset": "across c", "lowest_plasmon_eV": 14.04, "interband_onset_eV": null, "reflectance_percent": {"450 nm": 48, "550 nm": 51, "633 nm": 52, "650 nm": 53}, "permittivity_at_633_nm": {"ε1": 4.0, "ε2": 22}, "interband_ε2": {"0.5 eV": 39, "0.75 eV": 33, "1 eV": 30, "1.25 eV": 27, "1.5 eV": 25, "2 eV": 21, "3 eV": 18, "5 eV": 9.8}, "colour_CIELAB": {"L*": 77, "a*": -1, "b*": 1, "C*": 1}, "sunlight_absorbed_by_an_opaque_piece_percent": 46, "daylight_through_a_10_nm_film_percent": 22, "width_of_hyperbolic_range_eV": 0.0, "absorption_of_a_small_sphere_in_water_um2_per_um3": {"400 to 700 nm": 12, "700 to 1350 nm": 4.7}, "mean_interband_ε2_from_800_to_2500_nm": 30}, "structure": {"cell": {"a": 3.151, "c": 6.631}, "sites": [["Ti", "2g", 0, 0, 0.2074], ["Fe", "1c", 0.5, 0.5, 0], ["In", "1d", 0.5, 0.5, 0.5]], "relaxed_in": "r²SCAN", "starting_structure": "a calculated one from the Alexandria database"}, "ground_state": {"method": "r²SCAN", "program": "dft", "energy_above_hull_meV_per_atom": 20, "magnetic_order": "antiferromagnetic"}, "notes_on_the_results": {"notes": ["The free electrons' plasma energy is 3.08 eV (3.4 across c and 2.3 along c). The plasmon is given for light polarised across c, where the crystal conducts best. That polarisation's ε₁ first rises through zero at 0.73 eV, but with an ε₂ of 37 that is too damped to count as a plasmon. The lowest zero that is sharp, or has little loss, is the plasmon at 14.04 eV.", "For light polarised across c, the ε₂ of the transitions between bands is already over 1 at 0.3 eV, the lowest energy that is looked at, so no onset is given. A clear window, in which it stays under 1 just above the plasmon, is looked for only where the plasmon lies under 5 eV.", "The absorption of a small sphere of it in water has no strong, clear peak between 0.5 and 5 eV, but rises to 54 μm² per μm³ by 5 eV. The sphere's plasmon needs ε₁ near −3.5 and a small ε₂.", "From 3.21 eV to 3.59 eV, ε₁ is negative for one polarisation and positive for another, and that is the widest of several such stretches. But to count as hyperbolic it has to be larger in size than ε₂ in both, and no such range is 0.05 eV wide. Within that stretch it comes nearest at 3.44 eV, where ε is −1.6 + 14i across c and 2.1 + 18i along c.", "The remaining notes are on the crystal's structure and ground state.", "The crystal's relaxation moved far from the starting structure."]}, "run_times": {"this_property": ["r²SCAN single point with independent-particle optics (8 atoms, 1,734 k-points, 867-point k-mesh for the optics, 125 bands, k·p interpolation between the k-points, spin-polarised): 75 s on 16 vCPUs (AMD EPYC)."]}}